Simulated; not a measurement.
{"formula": "TlBaScF6", "space_group": "P312", "property": "electric field gradients and quadrupole couplings", "method": {"name": "r²SCAN", "program": "dft", "known_error": "In our tests on 74 crystals, 83 quadrupole couplings of various elements lay typically 10% from the measured ones, and within 25% four times in five, though small ones can be far off."}, "notes": ["The gradients are for atoms at rest. Vzz is the tensor's principal value of largest size. A coupling is the size of eQVzz/h, for the isotope's tabulated quadrupole moment Q (Stone, IAEA, INDC(NDS)-0833, 2021).", "Spin–orbit coupling is left out, which can move the gradients at and beside Tl. In our tests it moved some heavy elements' by next to nothing, and Bi's in Bi₂Se₃ by over half.", "We haven't compared a gradient at Tl with measurement, so the known error doesn't cover it.", "The remaining notes are on the crystal's structure and ground state.", "The gap of a halide in r²SCAN is typically 25 to 35% too narrow, by our tests.", "With spin–orbit coupling a gap in r²SCAN is usually too narrow, so it needn't be nearer the real one than the gap without."], "caution": "Some of these results are doubtful; see the notes after them.", "structure": {"cell": {"a": 6.236, "c": 5.212}, "sites": [["Tl", "1a", 0, 0, 0], ["Ba", "1d", "1/3", "2/3", 0.5], ["Sc", "1e", "2/3", "1/3", 0], ["F", "6l", 0.4142, 0.0516, 0.7788]], "relaxed_in": "r²SCAN", "starting_structure": "a calculated one from the Alexandria database"}, "values": {"sites": {"Tl": {"Vzz_1e21_V_per_m2": 10.1, "asymmetry": 0.0}, "Ba": {"Vzz_1e21_V_per_m2": 2.46, "asymmetry": 0.0, "isotope": "137Ba", "quadrupole_coupling_size_MHz": 14.1, "highest_NQR_line_MHz": 7.03}, "Sc": {"Vzz_1e21_V_per_m2": 0.175, "asymmetry": 0.0, "Vzz_axis": "along c", "isotope": "45Sc", "quadrupole_coupling_size_MHz": 0.932, "highest_NQR_line_MHz": 0.2}, "F": {"Vzz_1e21_V_per_m2": -2.89, "asymmetry": 0.9}}}, "ground_state": {"method": "r²SCAN", "program": "dft", "energy_above_hull_meV_per_atom": 98, "magnetic_order": "none"}, "notes_on_the_results": {"notes": ["Where the asymmetry is near 1, Vzz's sign and axis say little."]}, "run_times": {"this_property": ["r²SCAN single point with electric field gradients (9 atoms, 252 k-points): 17 s on 4 vCPUs (Intel Xeon)."]}}